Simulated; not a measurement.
{"formula": "Co3Al4", "space_group": "R-3m", "property": "plasma frequency and Fermi velocity", "method": {"name": "r²SCAN", "program": "The DFT code and BoltzTraP2 26.3.1", "known_error": "In our tests on 28 metals, its plasma frequencies missed the measured ones by 13% in the median and were mostly too high, most of all in the magnets Fe and FeSn, at 1.7 and 2.6 times the measured."}, "notes": ["BoltzTraP2 interpolated the bands from 6360 irreducible k-points. The sums over the Fermi surface are at 300 K, without spin–orbit coupling, averaged over magnetic domains. The plasma frequency is Drude's, unscreened. All electrons are taken to have one mean free path λ, which isn't calculated. Correlations that make electrons heavier are left out.", "These are the figures of the magnetic order that is given, and can change much with that order.", "The remaining notes are on the crystal's structure and ground state.", "r²SCAN puts the magnetic metals Cr, Fe and Co too low in energy beside many of their compounds, so one that has been made can seem unstable, most of all where that element is among its competing phases."], "caution": "The crystal's structure or ground state is in some doubt; see the notes after the results.", "structure": {"cell": {"a": 4.003, "c": 19.221}, "sites": [["Co", "3a", 0, 0, 0], ["Co", "6c", 0, 0, 0.2546], ["Al", "6c", 0, 0, 0.1285], ["Al", "6c", 0, 0, 0.3805]], "relaxed_in": "r²SCAN", "starting_structure": "a calculated one from the Alexandria database"}, "values": {"plasma_frequency_eV": 3.2, "rms_fermi_velocity_1e5_m_per_s": 2.68, "resistivity_times_mean_free_path_1e-16_ohm_m2": 15.3, "lowest_plasma_frequency_eV": 2.48, "highest_plasma_frequency_eV": 3.51, "resistivity_times_mean_free_path_along_best_axis_1e-16_ohm_m2": 13.0, "resistivity_times_mean_free_path_along_worst_axis_1e-16_ohm_m2": 23.4}, "ground_state": {"method": "r²SCAN", "program": "dft", "energy_above_hull_meV_per_atom": 99, "magnetic_order": "antiferromagnetic", "kind_of_order_is_decided_in_this_method": false}, "notes_on_the_results": {"notes": ["The plasma frequency is 3.51 eV in the ab plane and 2.48 along c, with a root mean square of 3.20. On their own k-mesh, these sums have 0.70 states per eV and atom at the Fermi level.", "The resistivity times λ is 13.0 × 10⁻¹⁶ Ω m² in the ab plane and 23.4 along c, with a harmonic mean of 15.3.", "The remaining notes are on the crystal's structure and ground state.", "The magnetic order is undecided, since the lowest states are too close to rank with confidence. DFT often gives a metal weak moments that the real one lacks, so this one's may not be real."]}, "run_times": {"this_property": ["r²SCAN single point with band energies, 25 runs (14 atoms, 648 k-points, spin-polarised): from 30 s (bands at 126 k-points) to 62 s (bands at 460 k-points) on 16 vCPUs (AMD EPYC), summing to 19 min.", "BoltzTraP2, band interpolation and Boltzmann transport, 4 runs (14 atoms): from 5 s (16 bands, 126 irreducible k-points) to 31 s (18 bands, 2,304 irreducible k-points) on 4 vCPUs (AMD EPYC), summing to 52 s.", "BoltzTraP2, band interpolation and Boltzmann transport (14 atoms, 18 bands, 6,360 irreducible k-points): 94 s on 32 vCPUs (AMD EPYC).", "Together these used 5.9 vCPU-hours."]}}